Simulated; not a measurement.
{"formula": "KCdSb", "space_group": "P4/nmm", "property": "point defect", "of": {"defect": "Tm on Cd's site"}, "method": {"name": "HSE06 supercell at one k-point, with the atoms held where r²SCAN+rVV10 left them after a search in PBEsol, and corrected for its size, with the 4f electrons of Tm held in the core, as many as Tm³⁺ has", "program": "VASP 6.6.1, with our DFT code for the band gap and the permittivities, and pydefect 0.10.1 for the correction", "known_error": "This sort of defect wasn't checked systematically, but donors' levels deeper than 0.1 eV were 0.3 eV from measured ones on average, and anion vacancies' 0.5 eV; any level at which the 4f shell of Tm gains or loses an electron is missing, and so is any charge that needs one; those tests had no host whose gap r²SCAN closes."}, "notes": ["Charges from +1 to −1 were calculated, in a supercell of 48 atoms whose images lie 12.6 Å apart. There, at one mean-value k-point, away from Γ, VASP relaxed eight defect structures with PBEsol, and then, with r²SCAN+rVV10, the best at each charge that the defect held. A relaxation stops, often at its first step in the second functional, once it is predicted to gain under 4 meV more in the first or 8 meV in the second, and that gain is counted. One that runs out of steps may have up to 50 meV left. The size correction (after Kumagai and Oba) uses a static permittivity of 9.7 to 19.0 by axis, from our DFT code's perturbation theory with r²SCAN. That functional gives this crystal a direct gap of only 0.08 eV, so the permittivity is a rough one, from a coarse k-mesh that avoids the points of high symmetry.", "A shallow level's depth isn't the hybrid's own, since the model takes its mass and permittivity from the study in r²SCAN.", "The remaining notes are on the crystal's structure and ground state.", "A real form can lie above another if it is made at high pressure or temperature. DFT can also misrank two forms, as r²SCAN puts rutile above anatase, and hcp Co above bcc."], "caution": "Some of these results are doubtful; see the notes after them.", "structure": {"origin_choice": 2, "cell": {"a": 4.786, "c": 8.218}, "sites": [["K", "2c", 0.25, 0.25, 0.3431], ["Cd", "2a", 0.75, 0.25, 0], ["Sb", "2c", 0.25, 0.25, 0.7877]], "relaxed_in": "r²SCAN+rVV10", "starting_structure": "a calculated one from the Materials Project"}, "values": {"host_band_gap_eV": 0.37, "stable_charges": [1, 0], "further_charges_may_be_stable": true, "transition_levels": [{"charges": "+1/0", "above_valence_band_eV": 0.36, "below_conduction_band_eV": 0.01, "kind": "shallow donor"}]}, "ground_state": {"method": "r²SCAN+rVV10", "program": "our DFT code", "energy_above_hull_meV_per_atom": 6, "magnetic_order": "none"}, "notes_on_the_results": {"notes": ["VASP then ran HSE06 on two of the defect's structures and on the perfect cell, with the atoms held. Those are the states that were stable in r²SCAN or might become so, and the hybrid hasn't tested any other charge. The valence-band top is the perfect cell's highest level, moved by r²SCAN's step from its k-point to the true top, and the gap of 0.4 eV is HSE06's by our DFT code. Spin–orbit coupling is left out, and may narrow that gap by up to a few tenths of an eV.", "As the Fermi level rises through the gap, the defect's charge goes from +1 to 0. (+1/0) is shallow: no deeper state of its electron was found, and a hydrogen-like model with a calculated band mass of 0.19 free-electron masses binds it by roughly 0.011 eV. No negative state was found to be stable in the gap.", "Counting from the valence-band top, the study from r²SCAN+rVV10's energies, in the same gap, has (+1/0) shallow, about 0.011 eV from the conduction-band bottom by a hydrogen-like model.", "At a charge of +1, it has 4 Sb at 2.96 Å and 4 Cd at 3.40 Å, where Cd had 4 Sb at 2.96 Å and 4 Cd at 3.38 Å.", "The 4f electrons of Tm are held in the core, so any band edge, level or trapping that they would bring is left out. At a charge of −1 the extra electrons spread widely from each of the search's usual starting structures that settled in PBEsol, whose conduction band lies too low. So three distorted starting structures were relaxed again at a k-point where that band lies 0.09 eV higher. None gave a settled structure with those electrons localised in the gap. A DX centre isn't ruled out.", "With so narrow a gap in r²SCAN the bands are far from parabolic, so the band mass is rough, and so is a shallow level's depth. Only the nearest neighbours are listed, so longer bonds may be left out.", "In r²SCAN+rVV10 the crystal's bands meet or nearly do, so its step to the valence-band top is rough.", "The remaining notes are on the crystal's structure and ground state.", "The crystal lies 6 meV per atom above another structure of this formula, one built by analogy with a form of NaCdSb, in space group Pnma.", "In r²SCAN+rVV10, a gap as narrow as this crystal's is often half the real one, or less."]}, "run_times": {"this_property": ["Our DFT code, r²SCAN single point, 2 runs (6 atoms): 9 s (75 k-points) and 17 s (486 k-points) on 4 vCPUs.", "Our DFT code, r²SCAN single point with band energies, 4 runs (6 atoms, 256 k-points): from 11 s (bands at 4 k-points) to 20 s (bands at 126 k-points) on 4 vCPUs (AMD EPYC), summing to 58 s.", "Our DFT code, HSE06 single point with band energies, 6 runs (6 atoms, 72 k-points): from 50 s (bands at 3 k-points) to 77 s (bands at 6 k-points) on 16 vCPUs (AMD EPYC), summing to 6.1 min.", "Our DFT code, r²SCAN single point with band energies (6 atoms, 108 k-points, bands at 4 k-points): 6 s on 4 vCPUs (AMD EPYC).", "Our DFT code, r²SCAN DFPT permittivity and Born charges with their ground state (6 atoms, 75 k-points): 4.0 min on 4 vCPUs (AMD EPYC).", "Our DFT code, r²SCAN DFPT Γ-point phonons with their ground state (6 atoms, 75 k-points): 8.1 min on 4 vCPUs (AMD EPYC).", "pydefect, finite-size charge corrections, 8 runs: 2 s each on 4 vCPUs, summing to 16 s.", "Its runs, timed or not, include those on the perfect crystal, and the semilocal search for the defect's structures."]}}